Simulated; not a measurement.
{"formula": "Y6NiSn2", "space_group": "P-62m", "property": "a calculation that gave no result", "of": {"calculation": "magnetocrystalline anisotropy", "settings": {"functional": "r2SCAN", "self-consistent": false}}, "method": {"name": "magnetocrystalline anisotropy, for the crystal as relaxed in r²SCAN", "program": "dft"}, "notes": ["The remaining notes are on the crystal's structure and ground state.", "r²SCAN can give a metal moments that are too large, or that the real one lacks, and can choose the wrong order."], "structure": {"cell": {"a": 8.447, "c": 3.992}, "sites": [["Y", "3f", 0.4048, 0, 0], ["Y", "3g", 0.7606, 0, 0.5], ["Ni", "1a", 0, 0, 0], ["Sn", "2d", "1/3", "2/3", 0.5]], "relaxed_in": "r²SCAN", "starting_structure": "a calculated one from the Alexandria database"}, "ground_state": {"method": "r²SCAN", "program": "dft", "energy_above_hull_meV_per_atom": 41, "magnetic_order": "ferromagnetic"}, "notes_on_the_results": {"notes": ["The anisotropy is not settled, since the spins' response to spin–orbit coupling could not be solved."]}, "run_times": {"this_calculation": ["r²SCAN single point with force-theorem magnetic anisotropy, stopped by an error (9 atoms, 250 k-points, spin-polarised): 84 s on 16 vCPUs (Intel Xeon)."]}}